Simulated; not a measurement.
{"formula": "Zr4GeSi3", "space_group": "Pm", "property": "relaxed structure and formation energy", "method": {"name": "r²SCAN", "program": "dft", "known_error": "On alloys and other crystals with few anions or none in our tests, it missed measured formation enthalpies by 0.05 eV per atom and volumes by 1.5% on average. Its competing phases and elements may have used one too. Put on one zero, their energies agreed within 0.13 meV per atom in nine of ten, but about one magnetic run in fifty ended in another state."}, "notes": ["A learned potential took the relaxation's first steps, and DFT finished it. No distortion of lower symmetry was looked for, except any that an order of spins or orbitals brings, so the crystal may be unstable against one.", "The hull is built from a list of measured and predicted phases of these elements, in the same method. Most of those were relaxed by a learned potential and then loosely by DFT, which in a few left the potential's cell as it was.", "In our tests the cohesive energies of 22 transition metals missed by 0.4 eV per atom on average, and a compound carries its elements' errors in proportion.", "The states at the Fermi level are averaged over about 0.1 eV.", "A label such as Zr1 counts that element's sites, in the structure's order.", "The formation energy is relative to ω-Zr (lower in r²SCAN than its usual form), diamond Ge and diamond Si.", "Our list of phases has no other structure of this formula, so none was compared."], "values": {"formation_energy_eV_per_atom": -0.95, "energy_above_hull_meV_per_atom": 5, "cohesive_energy_eV_per_atom": 6.03, "band_gap_eV": 0.0, "states_at_fermi_level_per_eV_per_atom": 0.21, "unenhanced_sommerfeld_coefficient_mJ_per_K2_per_mol_of_atoms": 0.49, "density_g_per_cm3": 6.04, "volume_Å3_per_atom": 17.93, "magnetic_order": "none", "dimensions_of_bonding": 3, "is_polar": true, "nearest_neighbours_Å": {"Si–Si": 2.47, "Ge–Si": 2.54, "Zr–Si": 2.73}, "neighbours": {"Zr1": "5 Si (2 at 2.74, 2 at 2.75 and 1 at 2.93 Å), 2 Ge at 2.76 and 2.90 Å and 6 Zr (2 at 3.43, 2 at 3.45 and 2 at 3.47 Å)", "Zr2": "6 Si at 2.75 to 2.88 Å, 1 Ge at 2.98 Å and 6 Zr (2 at 3.36 and 4 at 3.44 Å)", "Zr3 and Zr4": "5 Si at 2.73 to 3.01 Å, 2 Ge at 2.77 Å and 7 Zr at 3.36 to 3.70 Å", "Ge": "2 Si at 2.54 Å and 7 Zr at 2.76 to 2.98 Å", "Si1 and Si2": "2 Si at 2.47 Å (101° apart) and 7 Zr at 2.73 to 2.93 Å", "Si3": "2 Ge at 2.54 Å and 7 Zr at 2.73 to 3.01 Å"}, "shortest_distances_of_other_pairs_Å": {"Ge–Ge": 3.82}, "lowest_mixture_of_other_formulas": [{"formula": "ZrSi", "space_group": "Cmcm", "share_of_atoms": 0.5, "formation_energy_eV_per_atom": -0.98, "structure_is_from": "the Materials Project"}, {"formula": "Zr2GeSi", "space_group": "P2_1/m", "share_of_atoms": 0.5, "formation_energy_eV_per_atom": -0.929, "structure_is_from": "OQMD"}], "energy_above_that_mixture_meV_per_atom": 5}, "structure": {"cell": {"a": 5.34, "b": 3.818, "c": 7.038, "beta": 90.06}, "sites": [["Zr", "1a", 0, 0, 0], ["Zr", "1a", 0.2453, 0, 0.5047], ["Zr", "1b", 0.4946, 0.5, 0.8486], ["Zr", "1b", 0.7457, 0.5, 0.3593], ["Ge", "1a", 0.5149, 0, 0.1334], ["Si", "1a", 0.7346, 0, 0.6362], ["Si", "1b", 0.0067, 0.5, 0.7211], ["Si", "1b", 0.2244, 0.5, 0.2244]], "relaxed_in": "r²SCAN", "before_relaxation": {"source": "a calculated one from the Open Quantum Materials Database", "space_group": "Pm", "cell": {"a": 5.354, "b": 3.848, "c": 7.037, "beta": 90.07}, "sites": [["Zr", "1a", 0, 0, 0], ["Zr", "1a", 0.2427, 0, 0.5048], ["Zr", "1b", 0.4941, 0.5, 0.85], ["Zr", "1b", 0.743, 0.5, 0.3607], ["Ge", "1a", 0.5151, 0, 0.1348], ["Si", "1a", 0.7319, 0, 0.6376], ["Si", "1b", 0.0065, 0.5, 0.7212], ["Si", "1b", 0.2217, 0.5, 0.2245]]}}, "notes_on_the_results": {"notes": ["The relaxed crystal is itself among the listed phases, one from OQMD.", "No lower state came from starting with parallel spins.", "It has no gap, as the valence and conduction bands overlap, by at least 0.65 eV."]}, "run_times": {"relaxation_and_ground_state": ["The learned potential PET-MAD, first guess at the structure, which DFT may not use (8 atoms): 16 s on 4 vCPUs (AMD EPYC).", "r²SCAN single point, 4 runs (8 atoms): from 13 s (210 k-points, light settings) to 26 s (210 k-points, spin-polarised, light settings) on 4 vCPUs (AMD EPYC), summing to 72 s.", "r²SCAN single point (8 atoms, 630 k-points): 12 s on 16 vCPUs (AMD EPYC).", "r²SCAN relaxation (8 atoms, 280 k-points, 6 steps): 12 s on 16 vCPUs (AMD EPYC).", "r²SCAN single point with band energies, 2 runs (8 atoms, 320 k-points): 18 s (bands at 435 k-points) and 41 s (bands at 1,447 k-points) on 16 vCPUs (AMD EPYC).", "r²SCAN single point with band energies, 2 runs (8 atoms, 320 k-points): 21 s (bands at 32 k-points) and 21 s (bands at 45 k-points) on 4 vCPUs (AMD EPYC).", "Together these used 31 vCPU-minutes."]}}